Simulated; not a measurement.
{"formula": "K3SrIn3I8", "space_group": "R-3m", "property": "orbital make-up of the electronic states", "method": {"name": "r²SCAN+rVV10, with Löwdin's projections of the states", "program": "our DFT code", "known_error": "In our tests on 61 crystals, our DFT code and VASP agreed within 0.05 eV on a centre and 1 point on a share nine times in ten, but another choice of orbitals often changes a share by 10 to 60% of itself, and typically moves a centre by 0.1 eV, or by 0.3 for an early metal's d and 0.7 for a metal's p."}, "notes": ["Our DFT code projects the states on free atoms' orbitals, made orthogonal by Löwdin's method, and our own script averages over energy, so counts and shares are approximate.", "A shell's centre is the mean energy of the middle 80% of its filled states, over all its element's atoms, and its marks are the means around their 10% and 90% points. Its count includes its share of the bonds, so a formally empty shell has one too.", "Energies are from the valence-band top, and states are counted down to −17 eV. A shell may have gaps between its marks, so its centre is a mean and needn't be a level. Weight in a distant band can pull a mark far out, and the centre too.", "The shares of the highest filled and the lowest empty state are means over any states that are degenerate with them. Those within 0.3 eV can differ, since a flatter band nearby can outweigh that state.", "The rest of the states lies in shells that aren't named, such as most elements' outer s, or in no orbital, as between the atoms. Most metals' empty p shells aren't projected on, so their neighbours' counts and shares take in part of that weight.", "The empty d shell of Sr is projected on for the shares, and not for the counts.", "The d shell of Sr is wide enough to take in part of the neighbours' states, so its weight in the filled states can be too high.", "These states are calculated without spin–orbit coupling, which would split I 5p and In 5p.", "The remaining notes are on the crystal's structure and ground state.", "The gap of a halide in r²SCAN+rVV10 is typically 25 to 35% too narrow, by our tests."], "values": {"filled_shells": {"K 3p": {"electrons_per_atom": 6.0, "centre_eV": -13.39, "lower_mark_eV": -13.4, "upper_mark_eV": -13.3}, "In 5s": {"electrons_per_atom": 2.0, "centre_eV": -2.53, "lower_mark_eV": -4.0, "upper_mark_eV": -0.1}, "In 5p": {"electrons_per_atom": 0.9, "centre_eV": null, "lower_mark_eV": null, "upper_mark_eV": -1.8}, "I 5p": {"electrons_per_atom": 5.5, "centre_eV": -1.83, "lower_mark_eV": -2.9, "upper_mark_eV": -1.0}}, "shares_within_0.3_eV_of_the_valence_band_top_percent": {"I 5p": 56, "In 5s": 39, "Sr 4d": 1, "the rest": 3}, "shares_within_0.3_eV_of_the_conduction_band_bottom_percent": {"In 5p": 70, "I 5p": 5, "the rest": 25}, "shares_of_the_highest_filled_state_percent": {"I 5p": 60, "In 5s": 38, "the rest": 2}, "shares_of_the_lowest_empty_state_percent": {"In 5p": 66, "I 5p": 2, "the rest": 32}}, "structure": {"cell": {"a": 9.792, "c": 24.287}, "sites": [["K", "9d", 0.5, 0, 0.5], ["Sr", "3a", 0, 0, 0], ["In", "9e", 0.5, 0, 0], ["I", "6c", 0, 0, 0.25], ["I", "18h", 0.1583, 0.8417, 0.0784]], "relaxed_in": "r²SCAN+rVV10", "starting_structure": "a calculated one from the Alexandria database"}, "ground_state": {"method": "r²SCAN+rVV10", "program": "our DFT code", "energy_above_hull_meV_per_atom": 45, "magnetic_order": "none"}, "notes_on_the_results": {"notes": ["Part of In 5p lies far down, among the s bands, which pull its lower mark down to −11.9 eV, and can pull its centre too, which comes out at −3.46 eV, so neither is given as a value.", "The highest energy at which K 3p holds most of the states is −13.33 eV, and the next band begins 1.15 eV above that."]}, "run_times": {"this_property": ["Our DFT code, r²SCAN+rVV10 single point with density of states, 2 runs (15 atoms, 3×3×3 k-mesh, 7×7×7 k-mesh for the density of states): 40 to 45 s each on 16 vCPUs (Intel Xeon).", "Of these, the runs added for the analysis of the shells (methods run: r²SCAN+rVV10) used 12 vCPU-minutes.", "Of these, the runs added for the analysis of the band edges (methods run: r²SCAN+rVV10) used 11 vCPU-minutes.", "A calculation may also rest on runs that weren't added for it."]}}